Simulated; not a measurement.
{"formula": "CaScCu2", "space_group": "P4/mmm", "property": "relaxed structure and formation energy", "method": {"name": "r²SCAN", "program": "dft", "known_error": "On alloys and other crystals with few anions or none in our tests, it missed measured formation enthalpies by 0.05 eV per atom and volumes by 1.5% on average. Its competing phases and elements may have used any of our builds. Put on one zero, their energies agreed within 0.13 meV per atom in nine of ten, but about one magnetic run in fifty ended in another state."}, "notes": ["A learned potential took the relaxation's first steps, and DFT finished it. No distortion of lower symmetry was looked for, except any that an order of spins or orbitals brings, so the crystal may be unstable against one.", "The hull is built from a list of measured and predicted phases of these elements, in the same method. Most of those were relaxed by a learned potential and then loosely by DFT, which in a few left the potential's cell as it was.", "In our tests the cohesive energies of 22 transition metals missed by 0.4 eV per atom on average, and a compound carries its elements' errors in proportion.", "The states at the Fermi level are averaged over about 0.1 eV.", "The formation energy is relative to fcc Ca, hcp Sc (ferromagnetic in r²SCAN, unlike the real metal; the moments lower that metal by about 40 meV per Sc atom) and fcc Cu.", "Our list of phases has no other structure of this formula, so none was compared."], "values": {"formation_energy_eV_per_atom": -0.141, "energy_above_hull_meV_per_atom": 50, "cohesive_energy_eV_per_atom": 3.62, "band_gap_eV": 0.0, "states_at_fermi_level_per_eV_per_atom": 0.78, "unenhanced_sommerfeld_coefficient_mJ_per_K2_per_mol_of_atoms": 1.84, "density_g_per_cm3": 4.54, "volume_Å3_per_atom": 19.42, "magnetic_order": "none", "dimensions_of_bonding": 3, "is_polar": false, "nearest_neighbours_Å": {"Cu–Cu": 2.72, "Sc–Cu": 2.74, "Ca–Cu": 3.15}, "neighbours": {"Ca": "8 Cu at 3.15 Å, 4 Ca at 3.37 Å and 2 Sc at 3.42 Å", "Sc": "8 Cu at 2.74 Å, 4 Sc at 3.37 Å and 2 Ca at 3.42 Å", "Cu": "5 Cu (1 at 2.72 and 4 at 3.37 Å), 4 Sc at 2.74 Å and 4 Ca at 3.15 Å"}, "lowest_mixture_of_other_formulas": [{"formula": "Ca2Cu", "space_group": "Pnma", "share_of_atoms": 0.375, "formation_energy_eV_per_atom": -0.084, "structure_is_from": "the Materials Project"}, {"formula": "ScCu2", "space_group": "I4/mmm", "share_of_atoms": 0.375, "formation_energy_eV_per_atom": -0.245, "structure_is_from": "the Materials Project"}, {"formula": "ScCu", "space_group": "Pm-3m", "share_of_atoms": 0.25, "formation_energy_eV_per_atom": -0.27, "structure_is_from": "the Materials Project"}], "energy_above_that_mixture_meV_per_atom": 50}, "structure": {"cell": {"a": 3.368, "c": 6.848}, "sites": [["Ca", "1a", 0, 0, 0], ["Sc", "1b", 0, 0, 0.5], ["Cu", "2h", 0.5, 0.5, 0.3013]], "relaxed_in": "r²SCAN", "before_relaxation": {"source": "a calculated one from the Alexandria database", "space_group": "P4/mmm", "cell": {"a": 3.399, "c": 6.868}, "sites": [["Ca", "1a", 0, 0, 0], ["Sc", "1b", 0, 0, 0.5], ["Cu", "2h", 0.5, 0.5, 0.2995]]}}, "notes_on_the_results": {"notes": ["No lower state came from starting with parallel or opposed spins."]}, "run_times": {"relaxation_and_ground_state": ["The learned potential PET-MAD, first guess at the structure, which DFT may not use (4 atoms): 12 s on 4 vCPUs (Intel Xeon).", "r²SCAN single point, 15 runs: from 6 s (4 atoms, 432 k-points, light settings) to 16 s (8 atoms, 216 k-points, spin-polarised, light settings) on 4 vCPUs (AMD EPYC), summing to 2.8 min.", "r²SCAN relaxation (4 atoms, 486 k-points, 5 steps): 12 s on 4 vCPUs (AMD EPYC).", "r²SCAN relaxation (4 atoms, 2,700 k-points, 4 steps): 8 s on 16 vCPUs (AMD EPYC).", "r²SCAN single point with band energies (4 atoms, 512 k-points, bands at 270 k-points): 11 s on 4 vCPUs (AMD EPYC).", "Together these used 16 vCPU-minutes."]}}